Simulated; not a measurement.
{"formula": "ErRuGa3", "space_group": "Pm-3m", "property": "optical response and colour of a metal", "method": {"name": "r²SCAN", "program": "our DFT code", "known_error": "In our tests on 21 metals, its reflectance near 633 nm missed the measured one by 4 percentage points in the median, but by 19 to 28 in copper, TiN and AuAl₂, and in an earlier test by 38 in VN."}, "notes": ["The spectrum is that of independent particles, without local fields or spin–orbit coupling. The free electrons' damping isn't calculated, but taken as 0.1 eV. The transitions between bands are smeared by 0.1 eV, and their lifetimes, which would smooth peaks and dips, are left out.", "A reflectance is a flat surface's at normal incidence, and the colour is that of its mirror reflection in daylight. They and ε are means over polarisations. The film is free-standing and has that mean ε, and the sunlight is AM1.5G. The sphere is far smaller than the wavelength, and a value for a range is a mean over photon energy.", "The 4f electrons of Er are held in the core, so every transition from or to them is missing.", "The lowest plasmon is taken as the first energy at which ε₁ rises through zero with an ε₂ under 2, or under 5 if that zero is sharp. The strongest peak of energy loss can lie far higher. Over 8 eV ε₁ often grazes zero, so the plasmon can be many eV wide, and another zero could have counted. Its energy hasn't been tested against measurement.", "The remaining notes are on the crystal's structure and ground state.", "Er is calculated as trivalent, with its 4f electrons held in the core, so their moment and levels are left out. Its PAW file is pslibrary's, regenerated with an added f projector that was set by agreement with VASP."], "values": {"unscreened_plasma_energy_of_free_electrons_eV": 3.65, "lowest_plasmon_eV": 16.95, "interband_onset_eV": null, "reflectance_percent": {"450 nm": 50, "550 nm": 54, "633 nm": 57, "650 nm": 57}, "permittivity_at_633_nm": {"ε1": 2.5, "ε2": 26}, "interband_ε2": {"0.5 eV": 42, "0.75 eV": 24, "1 eV": 17, "1.25 eV": 18, "1.5 eV": 22, "2 eV": 24, "3 eV": 14, "5 eV": 11}, "colour_CIELAB": {"L*": 78, "a*": -1, "b*": 3, "C*": 4}, "sunlight_absorbed_by_an_opaque_piece_percent": 46, "daylight_through_a_10_nm_film_percent": 20, "absorption_of_a_small_sphere_in_water_um2_per_um3": {"400 to 700 nm": 13, "700 to 1350 nm": 4.7}, "mean_interband_ε2_from_800_to_2500_nm": 22}, "structure": {"cell": {"a": 6.345}, "sites": [["Er", "3c", 0, 0.5, 0.5], ["Ru", "3d", 0.5, 0, 0], ["Ga", "1b", 0.5, 0.5, 0.5], ["Ga", "8g", 0.2113, 0.2113, 0.2113]], "relaxed_in": "r²SCAN", "starting_structure": "a calculated one from the Materials Project"}, "ground_state": {"method": "r²SCAN", "program": "our DFT code", "energy_above_hull_meV_per_atom": 0, "magnetic_order_without_4f_moments": "none"}, "notes_on_the_results": {"notes": ["The mean ε₁ first rises through zero at 0.94 eV, but with an ε₂ of 20 that is too damped to count as a plasmon. The lowest zero that is sharp, or has little loss, is the plasmon at 16.95 eV.", "Up to 8 eV, the mean ε₂ of the transitions between bands has local peaks of 29 at 1.8 eV and 15 at 3.9 eV. It is already over 1 at 0.3 eV, the lowest energy that is looked at, so no onset is given. A clear window, in which it stays under 1 just above the plasmon, is looked for only where the plasmon lies under 5 eV.", "Between 0.5 and 5 eV, a small sphere of it in water absorbs with its most prominent peak at 3.44 eV, where its cross-section for each volume is 26 μm² per μm³ and ε is 1.5 + 12i. By 5 eV that cross-section has risen further, to 50. The sphere's plasmon needs ε₁ near −3.5 and a small ε₂."]}, "run_times": {"this_property": ["Our DFT code, r²SCAN single point with independent-particle optics (15 atoms, 256 k-points, 106 empty bands): 14 min on 4 vCPUs (AMD EPYC)."]}}